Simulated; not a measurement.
{"formula": "BaSr3Ti4O12", "space_group": "I4mm", "property": "infrared spectrum", "method": {"name": "r²SCAN, from the harmonic vibrations at Γ and the Born charges", "program": "dft", "known_error": "In our tests of r²SCAN on 200 measured infrared and Raman lines of 41 crystals, half of the frequencies were within 1.6% and nine in ten within 7%, soft ones worst, but no intensity was compared with a measurement."}, "notes": ["By symmetry, the optical modes are 7B1 + 6B2, seen in Raman spectra alone; 10A1 + 15E, seen in both Raman and infrared spectra; and 4A2, seen in neither.", "The lines are at their harmonic, transverse frequencies, and a negative one is imaginary. Stability away from Γ wasn't calculated. Intensities are areas, averaged over directions and for a mole of the formula as it's written. A relative one has the largest as 100, and is null where symmetry forbids the line. Brackets give the direction of the field that is absorbed. Only the main shares of the kinetic energy are given. A line with no motion named may still stretch bonds.", "The remaining notes are on the crystal's structure and ground state.", "The gap in r²SCAN is typically 20 to 30% too narrow, by our tests."], "caution": "Some of these results are doubtful; see the notes after them.", "structure": {"cell": {"a": 7.844, "c": 7.927}, "sites": [["Ba", "2a", 0, 0, 0.0004], ["Sr", "2a", 0, 0, 0.4955], ["Sr", "4b", 0, 0.5, 0.4962], ["Ti", "8c", 0.2497, 0.2497, 0.744], ["O", "8c", 0.2472, 0.2472, 0.5089], ["O", "8d", 0.2512, 0, 0.2589], ["O", "8d", 0.2527, 0, 0.7565]], "relaxed_in": "r²SCAN", "starting_structure": "an ordered model of a disordered alloy, made by putting other elements into a structure from the Materials Project or the Crystallography Open Database and relaxing it with the learned potential PET-OMat"}, "values": {"infrared_active_lines": 25, "strongest_line_cm-1": null, "as_calculated_for_the_unstable_structure": {"strongest_line_cm-1": null, "its_intensity_km_per_mol": null, "total_intensity_km_per_mol": 39206, "highest_polar_longitudinal_frequency_cm-1": 792, "lines": [{"frequency_cm-1": -67, "symmetry": "E (⊥ c)", "relative_intensity": 100, "raman_active": true, "kinetic_energy": "O 62%, Ti 33%", "motion": "stretches Ti–O"}, {"frequency_cm-1": 56, "symmetry": "B1", "relative_intensity": null, "raman_active": true, "kinetic_energy": "O 93%"}, {"frequency_cm-1": 79, "symmetry": "A2", "relative_intensity": null, "raman_active": false, "kinetic_energy": "Ti 99%", "motion": "stretches Ti–O"}, {"frequency_cm-1": 103, "symmetry": "A1 (∥ c)", "relative_intensity": 0, "raman_active": true, "kinetic_energy": "Sr 93%"}, {"frequency_cm-1": 106, "symmetry": "B2", "relative_intensity": null, "raman_active": true, "kinetic_energy": "Ti 98%", "motion": "stretches Ti–O"}, {"frequency_cm-1": 106, "symmetry": "E (⊥ c)", "relative_intensity": 0, "raman_active": true, "kinetic_energy": "Sr 90%"}, {"frequency_cm-1": 108, "symmetry": "A1 (∥ c)", "relative_intensity": 1, "raman_active": true, "kinetic_energy": "Sr 46%, Ba 39%"}, {"frequency_cm-1": 110, "symmetry": "B1", "relative_intensity": null, "raman_active": true, "kinetic_energy": "Sr 86%"}, {"frequency_cm-1": 112, "symmetry": "E (⊥ c)", "relative_intensity": 0, "raman_active": true, "kinetic_energy": "Sr 93%"}, {"frequency_cm-1": 119, "symmetry": "E (⊥ c)", "relative_intensity": 2, "raman_active": true, "kinetic_energy": "Ba 49%, Sr 41%"}, {"frequency_cm-1": 140, "symmetry": "B1", "relative_intensity": null, "raman_active": true, "kinetic_energy": "O 97%"}, {"frequency_cm-1": 143, "symmetry": "A1 (∥ c)", "relative_intensity": 1, "raman_active": true, "kinetic_energy": "O 89%"}, {"frequency_cm-1": 150, "symmetry": "A1 (∥ c)", "relative_intensity": 7, "raman_active": true, "kinetic_energy": "O 45%, Ba 34%"}, {"frequency_cm-1": 162, "symmetry": "E (⊥ c)", "relative_intensity": 0, "raman_active": true, "kinetic_energy": "Ti 41%, Sr 29%, Ba 17%"}, {"frequency_cm-1": 204, "symmetry": "B2", "relative_intensity": null, "raman_active": true, "kinetic_energy": "Ti 99%"}, {"frequency_cm-1": 250, "symmetry": "A1 (∥ c)", "relative_intensity": 29, "raman_active": true, "kinetic_energy": "Ti 67%, O 29%", "motion": "stretches Ti–O"}, {"frequency_cm-1": 259, "symmetry": "E (⊥ c)", "relative_intensity": 0, "raman_active": true, "kinetic_energy": "O 78%, Ti 19%"}, {"frequency_cm-1": 262, "symmetry": "B1", "relative_intensity": null, "raman_active": true, "kinetic_energy": "O 95%"}, {"frequency_cm-1": 263, "symmetry": "E (⊥ c)", "relative_intensity": 0, "raman_active": true, "kinetic_energy": "O 86%"}, {"frequency_cm-1": 272, "symmetry": "A1 (∥ c)", "relative_intensity": 0, "raman_active": true, "kinetic_energy": "O 79%, Ti 18%"}, {"frequency_cm-1": 283, "symmetry": "E (⊥ c)", "relative_intensity": 0, "raman_active": true, "kinetic_energy": "O 82%, Ti 16%"}, {"frequency_cm-1": 290, "symmetry": "B1", "relative_intensity": null, "raman_active": true, "kinetic_energy": "O 78%, Ti 21%"}, {"frequency_cm-1": 324, "symmetry": "A2", "relative_intensity": null, "raman_active": false, "kinetic_energy": "O 100%"}, {"frequency_cm-1": 328, "symmetry": "E (⊥ c)", "relative_intensity": 0, "raman_active": true, "kinetic_energy": "O 99%"}, {"frequency_cm-1": 346, "symmetry": "B2", "relative_intensity": null, "raman_active": true, "kinetic_energy": "O 100%"}, {"frequency_cm-1": 349, "symmetry": "E (⊥ c)", "relative_intensity": 0, "raman_active": true, "kinetic_energy": "O 100%"}, {"frequency_cm-1": 405, "symmetry": "E (⊥ c)", "relative_intensity": 0, "raman_active": true, "kinetic_energy": "O 64%, Ti 33%", "motion": "stretches Ti–O"}, {"frequency_cm-1": 414, "symmetry": "B2", "relative_intensity": null, "raman_active": true, "kinetic_energy": "O 98%", "motion": "stretches Ti–O"}, {"frequency_cm-1": 436, "symmetry": "A2", "relative_intensity": null, "raman_active": false, "kinetic_energy": "O 99%", "motion": "stretches Ti–O"}, {"frequency_cm-1": 465, "symmetry": "A1 (∥ c)", "relative_intensity": 0, "raman_active": true, "kinetic_energy": "Ti 64%, O 33%"}, {"frequency_cm-1": 466, "symmetry": "B1", "relative_intensity": null, "raman_active": true, "kinetic_energy": "O 97%"}, {"frequency_cm-1": 471, "symmetry": "A1 (∥ c)", "relative_intensity": 0, "raman_active": true, "kinetic_energy": "O 92%"}, {"frequency_cm-1": 471, "symmetry": "E (⊥ c)", "relative_intensity": 0, "raman_active": true, "kinetic_energy": "Ti 72%, O 24%"}, {"frequency_cm-1": 472, "symmetry": "A2", "relative_intensity": null, "raman_active": false, "kinetic_energy": "O 100%", "motion": "stretches Ti–O"}, {"frequency_cm-1": 479, "symmetry": "A1 (∥ c)", "relative_intensity": 0, "raman_active": true, "kinetic_energy": "O 97%"}, {"frequency_cm-1": 480, "symmetry": "B1", "relative_intensity": null, "raman_active": true, "kinetic_energy": "Ti 66%, O 30%"}, {"frequency_cm-1": 481, "symmetry": "B2", "relative_intensity": null, "raman_active": true, "kinetic_energy": "O 99%", "motion": "stretches Ti–O"}, {"frequency_cm-1": 517, "symmetry": "E (⊥ c)", "relative_intensity": 12, "raman_active": true, "kinetic_energy": "O 98%", "motion": "stretches Ti–O"}, {"frequency_cm-1": 544, "symmetry": "A1 (∥ c)", "relative_intensity": 10, "raman_active": true, "kinetic_energy": "O 99%", "motion": "stretches Ti–O"}, {"frequency_cm-1": 560, "symmetry": "E (⊥ c)", "relative_intensity": 0, "raman_active": true, "kinetic_energy": "O 68%, Ti 31%", "motion": "stretches Ti–O"}, {"frequency_cm-1": 783, "symmetry": "B2", "relative_intensity": null, "raman_active": true, "kinetic_energy": "O 100%", "motion": "stretches Ti–O"}, {"frequency_cm-1": 792, "symmetry": "E (⊥ c)", "relative_intensity": 0, "raman_active": true, "kinetic_energy": "O 97%", "motion": "stretches Ti–O"}]}}, "ground_state": {"method": "r²SCAN", "program": "dft", "energy_above_hull_meV_per_atom": 5, "magnetic_order": "none"}, "notes_on_the_results": {"notes": ["The mode at 67i cm⁻¹ would give the strongest line if its frequency were real. No line or strength counts as a value, since the structure is unstable.", "The Born charges, as means over directions and each element's atoms, are 2.71 for Ba, 2.54 for Sr, 6.77 for Ti and −3.12 for O.", "An imaginary frequency means that in r²SCAN the crystal would distort along that vibration. Moving the atoms along the vibration at 67i cm⁻¹ would lower the space group to Cm, or further, depending on how its components are combined."]}, "run_times": {"this_property": ["r²SCAN DFPT Γ-point phonons, permittivity and Born charges with their ground state (20 atoms, 4×4×4 k-mesh, 4×4×4 k-mesh for the density and further k-points of its own for the field's response): 5 s on one H100 GPU."]}}